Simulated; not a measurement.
{"formula": "ZrNi2", "space_group": "Fd-3m", "property": "vacancy", "of": {"defect": "Ni vacancy", "charge": 0}, "method": {"name": "r²SCAN supercell, relaxed in a fixed cell", "program": "dft", "known_error": "In 25 pure metals the vacancy's energy was 0.3 eV from the measured one on average and up to 1.1 eV off; no alloy or metallic compound was checked, and of magnetic compounds only two oxides, whose O vacancies were 0.3 and 0.9 eV too high."}, "notes": ["It is in a supercell of 48 atoms that repeats every 9.8 Å.", "In the compound the chemical potential of Ni is at most its element's, and wherever it is lower, the vacancy costs less by as much.", "The remaining notes are on the crystal's structure and ground state.", "A real form can lie above another if it is made at high pressure or temperature. DFT can also misrank two forms, as r²SCAN puts rutile above anatase, and hcp Co above bcc."], "structure": {"origin_choice": 2, "cell": {"a": 6.913}, "sites": [["Zr", "8a", 0.125, 0.125, 0.125], ["Ni", "16d", 0.5, 0.5, 0.5]], "relaxed_in": "r²SCAN", "starting_structure": "a calculated one from the Materials Project"}, "values": {"formation_energy_with_its_atom_put_in_its_element_eV": 2.57, "the_same_with_no_atom_moved_eV": 2.6, "element_as": "ferromagnetic fcc Ni (space group Fm-3m)", "change_of_net_moment_muB": 0.0}, "ground_state": {"method": "r²SCAN", "program": "dft", "energy_above_hull_meV_per_atom": 56, "magnetic_order": "none"}, "notes_on_the_results": {"notes": ["Relaxing moves the nearest atoms: 6 Ni by 0.03 Å inwards; 6 Zr by 0.01 Å outwards.", "A learned potential (PET-OMat) gave DFT its first guess, and found no other low minimum by pushing the atoms around this vacancy.", "The remaining notes are on the crystal's structure and ground state.", "Another structure of this formula, one from Alexandria in space group Cmcm, lies 40 meV per atom below the crystal."]}, "run_times": {"this_property": ["The learned potential PET-OMat, relaxations of a supercell with a vacancy (47 atoms, 1 defect position): 27 s on 16 vCPUs (AMD EPYC).", "r²SCAN relaxation in a fixed cell, 2 runs (3×3×3 k-mesh): 19 s (47 atoms, 4 steps) and 23 s (48 atoms, 3 steps) on 16 vCPUs (Intel Xeon).", "r²SCAN single point, 3 runs (47 atoms): from 24 s to 63 s (both of those: 3×3×3 k-mesh, spin-polarised) on 16 vCPUs, summing to 2.3 min.", "r²SCAN single point, 3 runs: from 2 s (6 atoms, 6×6×6 k-mesh) to 25 s (47 atoms, 3×3×3 k-mesh) on 4 vCPUs (AMD EPYC), summing to 31 s.", "Together these used 58 vCPU-minutes.", "Its runs, timed or not, include those on the perfect crystal, but not any shared ones behind its element's energy."]}}